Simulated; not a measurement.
{"formula": "Ti6IrPd5", "space_group": "Immm", "property": "Mössbauer parameters", "of": {"nucleus": "193Ir"}, "method": {"name": "r²SCAN", "program": "dft", "known_error": "These runs use the DFT code's usual PAW data, as the ground state did."}, "notes": ["The hyperfine field rests on the calculated magnetic order, leaves out its orbital and dipolar parts, which can be as large, and isn't given as a value. It has hardly been tested at this nucleus, and may be several times off.", "Spin–orbit coupling is left out, which can move the gradients at and beside Ir. In our tests it moved some heavy elements' by next to nothing, and Bi's in Bi₂Se₃ by over half.", "The gradients are those of the magnetic state, whose order, uneven filling of the orbitals or slight distortion can give a site a gradient or an asymmetry that the structure's symmetry forbids.", "The remaining notes are on the crystal's structure and ground state.", "r²SCAN can give a metal moments that are too large, or that the real one lacks, and can choose the wrong order."], "values": {"sites": {"Ir": {"isomer_shift_mm_per_s": 1.63, "quadrupole_splitting_mm_per_s": -1.42, "Vzz_1e21_V_per_m2": -9.17, "asymmetry": 0.14, "Vzz_axis": "along b", "contact_hyperfine_field_T": null}}}, "structure": {"cell": {"a": 4.051, "b": 7.544, "c": 12.049}, "sites": [["Ti", "4g", 0, 0.2399, 0], ["Ti", "8l", 0, 0.2551, 0.3353], ["Ir", "2b", 0, 0.5, 0.5], ["Pd", "2c", 0.5, 0.5, 0], ["Pd", "4i", 0, 0, 0.1712], ["Pd", "4j", 0.5, 0, 0.3361]], "relaxed_in": "r²SCAN", "starting_structure": "a calculated one from the Alexandria database"}, "ground_state": {"method": "r²SCAN", "program": "dft", "energy_above_hull_meV_per_atom": 26, "magnetic_order": "antiferromagnetic"}, "notes_on_the_results": {"notes": ["The parameters are for atoms at rest. Velocities are for the γ ray of 73 keV. The splitting has the sign of eQVzz, for the ground level's tabulated quadrupole moment Q of +751 mb (Stone, IAEA, INDC(NDS)-0833, 2021).", "At Ir the calculation gives a contact hyperfine field of zero.", "By Löwdin's projections in the DFT code, Ir's d orbitals hold 8.03 electrons, and dxy + dx²−y² − (dxz + dyz)/2 − dz² is +0.06, with z along the axis of Vzz. These counts move charge from anions to cations, so they compare only between sites with like neighbours, and to about 0.03 electron. A positive imbalance makes Vzz more positive, but uneven p orbitals, which aren't counted, often outweigh it.", "The isomer shift is against Ir metal, from the density at the nucleus by a straight line that is fitted to the measured shifts of 7 sites. So few sites make the known error itself unsure, and five of them are complex ions, which we calculated in salts of our own choice."]}, "run_times": {"this_property": ["r²SCAN single point with electric field gradients (24 atoms, 528 k-points, spin-polarised): 7.3 min on 16 vCPUs (Intel Xeon).", "r²SCAN single point with electric field gradients on a coarser k-mesh as a check (24 atoms, 240 k-points, spin-polarised): 84 s on 16 vCPUs (Intel Xeon).", "r²SCAN single point (24 atoms, 270 k-points, spin-polarised): 77 s on 16 vCPUs (Intel Xeon).", "Together these used 2.7 vCPU-hours."]}}